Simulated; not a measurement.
{"formula": "Sr3GeS4", "space_group": "Pmn2_1", "property": "orbital make-up of the electronic states", "method": {"name": "r²SCAN+rVV10, with Löwdin's projections of the states", "program": "our DFT code", "known_error": "In our tests on 61 crystals, our DFT code and VASP agreed within 0.05 eV on a centre and 1 point on a share nine times in ten, but another choice of orbitals often changes a share by 10 to 60% of itself, and typically moves a centre by 0.1 eV, or by 0.3 for an early metal's d and 0.7 for a metal's p."}, "notes": ["Our DFT code projects the states on free atoms' orbitals, made orthogonal by Löwdin's method, and our own script averages over energy, so counts and shares are approximate.", "A shell's centre is the mean energy of the middle 80% of its filled states, over all its element's atoms, and its marks are the means around their 10% and 90% points. Its count includes its share of the bonds, so a formally empty shell has one too.", "Energies are from the valence-band top, and states are counted down to −17 eV. A shell may have gaps between its marks, so its centre is a mean and needn't be a level. Weight in a distant band can pull a mark far out, and the centre too.", "The shares of the highest filled and the lowest empty state are means over any states that are degenerate with them. Those within 0.3 eV can differ, since a flatter band nearby can outweigh that state.", "The rest of the states lies in shells that aren't named, such as most elements' outer s, or in no orbital, as between the atoms. Most metals' empty p shells aren't projected on, so their neighbours' counts and shares take in part of that weight.", "The empty d shell of Sr is projected on for the shares, and not for the counts.", "The d shell of Sr is wide enough to take in part of the neighbours' states, so its weight in the filled states can be too high.", "The remaining notes are on the crystal's structure and ground state.", "The gap in r²SCAN+rVV10 is typically 20 to 30% too narrow, by our tests."], "values": {"filled_shells": {"Ge 4s": {"electrons_per_atom": 1.8, "centre_eV": -6.31, "lower_mark_eV": -11.5, "upper_mark_eV": -0.5}, "Ge 4p": {"electrons_per_atom": 2.0, "centre_eV": null, "lower_mark_eV": null, "upper_mark_eV": -0.8}, "S 3p": {"electrons_per_atom": 5.2, "centre_eV": -2.05, "lower_mark_eV": -3.7, "upper_mark_eV": -1.1}}, "shares_within_0.3_eV_of_the_valence_band_top_percent": {"S 3p": 45, "Ge 4s": 26, "Ge 4p": 18, "Sr 4d": 8, "the rest": 3}, "shares_within_0.3_eV_of_the_conduction_band_bottom_percent": {"Ge 4p": 37, "Sr 4d": 37, "S 3p": 8, "Ge 4s": 7, "the rest": 11}, "shares_of_the_highest_filled_state_percent": {"S 3p": 43, "Ge 4s": 30, "Ge 4p": 18, "Sr 4d": 7, "the rest": 2}, "shares_of_the_lowest_empty_state_percent": {"Ge 4p": 47, "Sr 4d": 25, "Ge 4s": 9, "S 3p": 7, "the rest": 13}}, "structure": {"cell": {"a": 11.847, "b": 5.963, "c": 5.966}, "sites": [["Sr", "2a", 0, 0.2444, 0], ["Sr", "4b", 0.2499, 0.249, 0.4967], ["Ge", "2a", 0, 0.7767, 0.4672], ["S", "2a", 0, 0.1764, 0.4975], ["S", "2a", 0, 0.7471, 0.068], ["S", "4b", 0.2487, 0.7496, 0.4949]], "relaxed_in": "r²SCAN+rVV10", "starting_structure": "a calculated one from the Alexandria database"}, "ground_state": {"method": "r²SCAN+rVV10", "program": "our DFT code", "energy_above_hull_meV_per_atom": 56, "magnetic_order": "none"}, "notes_on_the_results": {"notes": ["Part of Ge 4p lies far down, among the s bands, which pull its lower mark down to −11.9 eV, and can pull its centre too, which comes out at −3.72 eV, so neither is given as a value."]}, "run_times": {"this_property": ["Our DFT code, r²SCAN+rVV10 single point with density of states, 2 runs (16 atoms, 75 k-points, 500-point k-mesh for the density of states): 59 to 72 s each on 16 vCPUs (AMD EPYC).", "Of these, the runs added for the analysis of the shells (methods run: r²SCAN+rVV10) used 16 vCPU-minutes.", "Of these, the runs added for the analysis of the band edges (methods run: r²SCAN+rVV10) used 19 vCPU-minutes.", "A calculation may also rest on runs that weren't added for it."]}}